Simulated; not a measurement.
{"formula": "TaCoSn", "space_group": "F-43m", "property": "self-trapping of a carrier as a small polaron", "of": {"carrier": "hole"}, "method": {"name": "r²SCAN supercell at one k-point, searched from several distortions in PBEsol, with the carrier's self-interaction avoided by taking its energy from an orbital of the distorted, neutral cell and its forces from a run with a twentieth of it", "program": "VASP 6.6.1, with our DFT code for the permittivities", "known_error": "In 34 cases in oxides and halides, of which only three were free holes, it agreed with measurement on whether a carrier traps itself."}, "notes": ["The values leave out spin–orbit coupling.", "The remaining notes are on the crystal's structure and ground state.", "In an intermetallic compound, boride, carbide or silicide of a transition metal, the gap in r²SCAN can be too wide as well as too narrow."], "values": {"trapping_energy_eV": 0.0}, "structure": {"cell": {"a": 5.919}, "sites": [["Ta", "4a", 0, 0, 0], ["Co", "4c", 0.25, 0.25, 0.25], ["Sn", "4b", 0.5, 0.5, 0.5]], "relaxed_in": "r²SCAN", "starting_structure": "a calculated one from the Materials Cloud three-dimensional crystals database, as copied in the data set Massive Atomic Diversity"}, "ground_state": {"method": "r²SCAN", "program": "our DFT code", "energy_above_hull_meV_per_atom": 0, "magnetic_order": "none"}, "notes_on_the_results": {"notes": ["The supercell has 48 atoms, and its images lie 10.3 Å apart. In that cell, at one mean-value k-point, away from Γ, VASP relaxed three starting distortions with PBEsol, in which none bound the hole, and then the likeliest of them with r²SCAN. In r²SCAN, at that k-point, the undistorted cell's highest filled orbital is 74% on Co, 17% on Ta and 10% on Sn, counting only what lies within spheres about the atoms.", "No self-trapped hole was found. From the likeliest starting structure it spread too far to count as localised in both functionals, even when the forces that it exerts on the atoms were artificially increased. So the trapping energy is given as 0. A large polaron, wider than the cell, isn't ruled out.", "A starting distortion around a single atom was calculated for Co, Ta and Sn. Co is kept low-spin, though a hole may really make it high-spin."]}, "run_times": {"this_property": ["Our DFT code, r²SCAN single point (3 atoms, 6×6×6 k-mesh): 5 s on 4 vCPUs (Intel Xeon).", "Our DFT code, r²SCAN DFPT Γ-point phonons, permittivity and Born charges with their ground state (3 atoms, 7×7×7 k-mesh, further k-points of its own for the field's response): 10 s on 4 vCPUs (Intel Xeon)."]}}